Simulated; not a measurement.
{"material": "amorphous Si₇₁Al₁₉La₁₀ oxynitride with 36% N", "family": "silicate glasses and oxynitrides", "design": {"base": "Si", "second": "Al", "second_percent": 19, "third": "La", "third_percent": 10, "fourth": null, "fourth_percent": 0, "nitrogen": 36}, "nominal_atomic_percent": {"Al": 7.39, "La": 3.89, "N": 22.0, "O": 39.12, "Si": 27.6}, "method": "One cell of this glass, which learned potentials quenched from the melt and DFT then relaxed. One cell's values scatter about the glass's. Springs kept the hot anions from pairing. So fast a quench leaves more disorder than a real glass has, and the composition may really crystallise or unmix. VASP then calculated the cells in r²SCAN+rVV10 at one k-point, without spin. A cell counts as relaxed if no force is over 0.15 eV/Å. A learned potential proposes how the ions follow a strain or a field, and directions in which it slides are pinned. That can leave one cell's modulus a fifth too high. The moduli are Voigt's averages, an upper bound. Neighbours are counted within 1.32 times the cation's usual distance to its three nearest anions, and their means are over the cations. The mean bond length averages each kind of bond's median. The formation energy is from the elements' crystals and molecules, whose runs had their own cutoff and k-meshes, with no correction. The electrons' responses are plain r²SCAN's. The spectrum is of independent electrons on a finer mesh, with the empty bands raised by HSE06's shift. Tauc's line is fitted where α is 30,000 to 200,000 per cm, and no gap is given where it ends well below the cells' lowest transitions. The index is at 633 nm, from ε∞ in a finite field, with that spectrum's dispersion.", "check_against_measurements": {"summary": "Against measurements on dense films and bulk glasses of oxides and oxynitrides, this method's mean error, and its root-mean-square error in a change, were: density 1% low and 5% (45 cases); Young's modulus 18% low and 21% (29 cases); index 1% high and 3% (34 cases); dielectric constant κ 3% low and 37% (76 cases); Tauc gap 13% low and 23% (31 cases, and 1 with no value). Over amorphous materials of all sorts, they were 1% high and 2% for 50 bond lengths, and 1% high and 13% for 53 coordination numbers. No formation energy or thermal conductivity was compared.", "properties": {"density": {"bar": "met", "least_change_taken_as_resolved": "12%"}, "Young's modulus": {"bar": "missed, with an error in a change of 21% (23% among films), against a bar of 11% and 64% for predicting no change", "least_change_taken_as_resolved": "26%"}, "refractive index": {"bar": "missed, with an error in a change of 4.1% among films, against a bar of 3.5% and 19% for predicting no change", "least_change_taken_as_resolved": "7%"}, "dielectric constant κ": {"bar": "missed, with an error in a change of 37% (45% among films), against a bar of 15% and 90% for predicting no change", "least_change_taken_as_resolved": "45%"}, "Tauc gap": {"bar": "missed, with an error in a change of 23%, against a bar of 9% and 39% for predicting no change", "least_change_taken_as_resolved": "26%"}, "mean bond length": {"bar": "missed, with an error in a change of 2.7% among films, against a bar of 2% and 22% for predicting no change", "least_change_taken_as_resolved": "4%"}, "mean coordination number": {"bar": "missed, with an error in a change of 13% (15% among films), against a bar of 10% and 69% for predicting no change", "least_change_taken_as_resolved": "17%"}}}, "atoms_in_the_cell": {"Al": 8, "La": 4, "N": 22, "O": 39, "Si": 27}, "density_g_per_cm3": 3.322, "youngs_modulus_gpa": 131.253, "mean_coordination": 4.41, "mean_bond_length_angstrom": 1.876, "formation_energy_ev_per_atom": -2.361, "static_dielectric_constant": 9.345, "refractive_index": 1.798, "tauc_gap_ev": 5.357, "bulk_modulus_gpa": 75.782, "shear_modulus_gpa": 54.177, "electronic_dielectric_constant": 3.173, "hse06_gap_between_levels_at_gamma_ev": 4.678, "failures": [], "structure_from_the_learned_potential": {"cubic_cell_side_angstrom": 10.74, "positions_angstrom": {"Al": [[5.017, 4.712, 3.798], [7.568, 6.327, 10.428], [7.284, 3.76, 10.194], [7.366, 1.417, 7.536], [5.007, 5.008, 0.943], [10.061, 5.346, 9.516], [4.415, 2.459, 5.963], [8.421, 10.099, 4.838]], "La": [[1.729, 3.56, 8.09], [5.76, 1.798, 2.426], [4.41, 10.033, 9.351], [2.873, 9.936, 2.934]], "N": [[5.536, 1.584, 7.365], [1.716, 0.225, 10.064], [3.951, 8.479, 1.025], [7.015, 4.958, 0.921], [10.097, 1.178, 0.145], [3.792, 5.83, 10.562], [5.113, 8.32, 3.647], [3.11, 7.78, 9.224], [8.111, 0.312, 8.857], [3.458, 2.011, 9.166], [1.295, 7.351, 1.056], [8.16, 5.068, 9.148], [4.227, 3.796, 2.078], [4.175, 5.824, 5.105], [4.16, 3.801, 7.235], [3.263, 8.676, 5.448], [1.848, 2.684, 0.661], [6.813, 5.263, 3.855], [9.037, 0.278, 6.346], [1.463, 4.868, 2.364], [7.361, 10.1, 3.296], [9.314, 8.278, 2.04]], "O": [[2.489, 5.755, 7.302], [8.226, 5.166, 6.241], [5.083, 3.038, 4.494], [6.095, 7.133, 9.878], [8.121, 2.924, 7.576], [1.002, 10.506, 1.921], [10.483, 9.234, 10.657], [7.569, 2.981, 2.694], [9.296, 5.069, 2.731], [0.317, 6.958, 3.587], [4.865, 0.22, 4.047], [0.467, 3.981, 4.549], [0.179, 1.581, 4.836], [8.258, 8.644, 7.498], [7.567, 2.135, 10.731], [6.759, 9.635, 5.626], [10.253, 4.507, 7.826], [2.491, 10.132, 7.726], [4.932, 6.23, 7.814], [7.925, 10.366, 0.705], [0.86, 6.203, 9.218], [8.616, 7.114, 4.515], [5.602, 8.949, 7.855], [6.716, 8.18, 1.466], [2.495, 2.472, 5.819], [2.259, 2.409, 3.268], [9.398, 6.779, 10.607], [5.64, 3.592, 9.601], [1.02, 10.169, 5.731], [4.981, 6.218, 2.237], [6.595, 7.111, 6.039], [10.441, 2.865, 2.224], [2.786, 7.258, 3.284], [3.907, 0.782, 0.875], [1.217, 7.957, 7.174], [10.403, 3.914, 10.475], [10.576, 9.863, 8.275], [9.852, 9.27, 4.411], [0.639, 1.313, 7.52]], "Si": [[9.727, 7.87, 3.656], [7.696, 4.576, 2.558], [4.635, 6.682, 9.324], [2.061, 9.135, 6.427], [1.875, 6.965, 8.254], [2.82, 1.515, 10.634], [1.177, 0.044, 8.471], [10.723, 0.633, 6.094], [1.523, 6.545, 2.579], [8.628, 4.43, 7.603], [7.879, 9.259, 1.888], [4.04, 5.405, 6.747], [6.738, 8.467, 6.878], [2.556, 3.522, 2.044], [2.911, 7.348, 0.216], [3.87, 7.421, 4.556], [5.905, 9.728, 4.156], [8.45, 0.826, 10.457], [9.012, 10.057, 7.848], [10.355, 7.844, 0.724], [10.68, 4.267, 3.011], [0.431, 10.612, 0.447], [7.522, 6.096, 5.123], [5.201, 7.792, 1.996], [1.408, 2.627, 4.627], [4.818, 2.767, 8.46], [0.084, 2.677, 0.657]]}}, "structure_relaxed_by_dft": {"cubic_cell_side_angstrom": 10.716, "positions_angstrom": {"Al": [[4.996, 4.706, 3.775], [7.549, 6.319, 10.397], [7.269, 3.756, 10.15], [7.359, 1.388, 7.504], [4.998, 4.993, 0.924], [10.029, 5.353, 9.489], [4.38, 2.427, 5.944], [8.406, 10.082, 4.843]], "La": [[1.718, 3.563, 8.159], [5.76, 1.798, 2.435], [4.426, 10.036, 9.312], [2.865, 9.917, 2.928]], "N": [[5.533, 1.576, 7.331], [1.726, 0.211, 10.057], [3.948, 8.467, 1.007], [7.0, 4.949, 0.906], [10.081, 1.185, 0.123], [3.774, 5.814, 10.526], [5.105, 8.297, 3.632], [3.1, 7.768, 9.189], [8.071, 0.28, 8.85], [3.483, 1.964, 9.156], [1.288, 7.343, 1.052], [8.145, 5.069, 9.108], [4.226, 3.78, 2.069], [4.145, 5.803, 5.085], [4.12, 3.774, 7.22], [3.266, 8.678, 5.425], [1.846, 2.677, 0.65], [6.793, 5.257, 3.826], [9.005, 0.286, 6.357], [1.468, 4.864, 2.352], [7.348, 10.077, 3.304], [9.3, 8.267, 2.055]], "O": [[2.463, 5.737, 7.286], [8.208, 5.109, 6.206], [5.061, 3.038, 4.486], [6.073, 7.107, 9.854], [8.129, 2.887, 7.588], [0.98, 10.478, 1.933], [10.439, 9.218, 10.628], [7.57, 2.98, 2.683], [9.281, 5.08, 2.704], [0.326, 6.941, 3.597], [4.863, 0.225, 4.048], [0.469, 3.996, 4.541], [0.137, 1.61, 4.84], [8.255, 8.596, 7.477], [7.54, 2.135, 10.698], [6.741, 9.601, 5.63], [10.248, 4.491, 7.801], [2.499, 10.123, 7.701], [4.908, 6.199, 7.783], [7.906, 10.356, 0.719], [0.839, 6.217, 9.195], [8.605, 7.086, 4.522], [5.593, 8.888, 7.849], [6.703, 8.17, 1.458], [2.481, 2.426, 5.805], [2.238, 2.404, 3.257], [9.361, 6.771, 10.59], [5.627, 3.599, 9.56], [1.03, 10.188, 5.713], [4.966, 6.2, 2.216], [6.576, 7.067, 6.027], [10.412, 2.867, 2.218], [2.79, 7.252, 3.262], [3.907, 0.782, 0.918], [1.211, 7.952, 7.134], [10.401, 3.925, 10.445], [10.562, 9.843, 8.257], [9.835, 9.246, 4.435], [0.638, 1.333, 7.528]], "Si": [[9.71, 7.85, 3.667], [7.681, 4.579, 2.534], [4.611, 6.67, 9.285], [2.061, 9.136, 6.401], [1.862, 6.963, 8.223], [2.827, 1.498, 10.625], [1.188, 0.051, 8.462], [10.689, 0.653, 6.098], [1.521, 6.541, 2.573], [8.62, 4.401, 7.581], [7.869, 9.242, 1.894], [4.007, 5.373, 6.724], [6.731, 8.42, 6.865], [2.555, 3.514, 2.034], [2.901, 7.339, 0.207], [3.857, 7.407, 4.546], [5.893, 9.697, 4.157], [8.431, 0.827, 10.429], [8.992, 10.015, 7.845], [10.328, 7.831, 0.73], [10.659, 4.272, 3.001], [0.428, 10.587, 0.45], [7.507, 6.059, 5.104], [5.185, 7.776, 1.981], [1.392, 2.627, 4.624], [4.814, 2.747, 8.428], [0.082, 2.676, 0.651]]}}, "run_times": ["melt and quench on the learned potential PET-MAD-S 1.6 (with VASP's single points, to correct its pressure), 6 runs (98 to 103 atoms): 6,303 to 10,923 s each on 4 vCPUs (AMD EPYC).", "r²SCAN+rVV10 relaxation in VASP, 6 runs (98 to 103 atoms): 211 to 683 s each on 16 vCPUs (AMD EPYC, Intel Xeon).", "r²SCAN response to a field in VASP, 4 runs (98 to 103 atoms): 906 to 1,676 s each on 16 vCPUs (AMD EPYC, Intel Xeon).", "r²SCAN+rVV10 force constants in VASP, 4 runs (98 to 103 atoms): 404 to 1,008 s each on 16 vCPUs (AMD EPYC, Intel Xeon).", "r²SCAN+rVV10 elastic constants in VASP, 6 runs (98 to 103 atoms): 736 to 1,356 s each on 16 vCPUs (AMD EPYC, Intel Xeon).", "HSE06 levels in VASP, 4 runs (98 to 103 atoms): 145 to 306 s each on 16 vCPUs (AMD EPYC).", "r²SCAN optical spectrum in VASP, 4 runs (98 to 103 atoms): 530 to 855 s each on 16 vCPUs (AMD EPYC, Intel Xeon)."]}